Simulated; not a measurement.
{"formula": "Ba3SrCa4", "space_group": "I4/mmm", "property": "electric field gradients and quadrupole couplings", "method": {"name": "r²SCAN", "program": "dft", "known_error": "In our tests on 74 crystals, none a known magnet or with a U, 83 quadrupole couplings lay typically 10% from the measured ones, but small ones can be far off, and in four salts with nearly degenerate d orbitals Fe's Mössbauer splittings were mostly 1.6 to 3 times too large."}, "notes": ["The gradients are for atoms at rest. Vzz is the tensor's principal value of largest size. A coupling is the size of eQVzz/h, for the isotope's tabulated quadrupole moment Q (Stone, IAEA, INDC(NDS)-0833, 2021). A site's number counts its element's sites in the structure's order."], "caution": "Some of these results are doubtful; see the notes after them.", "structure": {"cell": {"a": 6.03, "c": 23.396}, "sites": [["Ba", "2a", 0, 0, 0], ["Ba", "4e", 0, 0, 0.2514], ["Sr", "2b", 0, 0, 0.5], ["Ca", "8g", 0, 0.5, 0.1226]], "relaxed_in": "r²SCAN", "starting_structure": "a calculated one from the Alexandria database"}, "values": {"sites": {"Ba1": {"Vzz_1e21_V_per_m2": -0.27, "asymmetry": 0.0, "Vzz_axis": "along c", "isotope": "137Ba", "quadrupole_coupling_size_MHz": 1.52, "highest_NQR_line_MHz": 0.761}, "Ba2": {"Vzz_1e21_V_per_m2": -3.78, "asymmetry": 0.0, "Vzz_axis": "along c", "isotope": "137Ba", "quadrupole_coupling_size_MHz": 21.6, "highest_NQR_line_MHz": 10.8}, "Sr": {"Vzz_1e21_V_per_m2": -1.56, "asymmetry": 0.0, "isotope": "87Sr", "quadrupole_coupling_size_MHz": 11.5, "highest_NQR_line_MHz": 1.92}, "Ca": {"Vzz_1e21_V_per_m2": 0.17, "asymmetry": 0.65, "isotope": "43Ca", "quadrupole_coupling_size_MHz": 0.166, "highest_NQR_line_MHz": 0.034}}}, "ground_state": {"method": "r²SCAN", "program": "dft", "energy_above_hull_meV_per_atom": 51, "magnetic_order": "ferrimagnetic", "kind_of_order_is_decided_in_this_method": false}, "notes_on_the_results": {"notes": ["The run for the nuclei lost most of the crystal's weak moments, so its values aren't those of the magnetic state.", "At Ba1, a coarser mesh of k-points changes the gradient by 6%.", "At Sr and Ca, a coarser mesh of k-points may change the gradient by up to a quarter, or by 0.04 × 10²¹ V/m² where it is small.", "The remaining notes are on the crystal's structure and ground state.", "Started from a learned potential's guess instead, DFT relaxes the crystal into another form, with space group I4/mmm and 53.26 Å³ per atom, which is 9 meV per atom lower.", "Another structure of this formula, one from Alexandria in space group Pmn2_1, lies 51 meV per atom below the crystal.", "DFT often gives a metal weak moments that the real one lacks, so this one's may not be real."]}, "run_times": {"this_property": ["r²SCAN single point with electric field gradients, 2 runs (8 atoms, spin-polarised): 66 s (512 k-points) and 2.0 min (1,125 k-points) on 16 vCPUs (AMD EPYC)."]}}